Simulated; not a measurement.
{"formula": "NdMoO4Br", "space_group": "P-1", "property": "point defect", "of": {"defect": "O on Br's site", "site": ["Br", "2i", 0.2449, 0.0338, 0.4827]}, "method": {"name": "r²SCAN supercell at one k-point, searched from several starting structures in PBEsol, corrected for its size, and set against HSE06's band edges", "program": "VASP 6.6.1, with our DFT code for the band edges and the permittivity, and pydefect 0.10.1 for the correction"}, "notes": ["Charges from +1 to −1 were calculated, in a supercell of 56 atoms whose images lie 10.0 Å apart. There, at one mean-value k-point, away from Γ, VASP relaxed eleven defect structures with PBEsol, and then, with r²SCAN, the best at each charge that the defect held. A relaxation stops, often at its first step in the second functional, once it is predicted to gain under 4 meV more in the first or 8 meV in the second, and that gain is counted. One that runs out of steps may have up to 50 meV left. The size correction (after Kumagai and Oba) uses a static permittivity of 8.5 to 10.4 by axis. Of two sites it is on the one that is lowest at a charge of −1, by 0.22 eV in PBEsol. Its other charges were started only there, and on another site its levels may differ.", "The remaining notes are on the crystal's structure and ground state.", "Nd is calculated as trivalent, with its 4f electrons held in the core, so their moment and levels are left out. Its PAW file is pslibrary's, regenerated with an added f projector that was set by agreement with VASP.", "The gap in r²SCAN is usually too narrow, but the 4f levels that are left out, above all Pr's and Tb's, can really lie inside a wide gap, and make the real one narrower still."], "caution": "Some of these results are doubtful; see the notes after them.", "values": {"stable_charges": null, "transition_levels": null, "formation_energy_with_fermi_level_at_valence_band_top_eV": null, "formation_energy_with_fermi_level_in_mid_gap_eV": null}, "structure": {"cell": {"a": 6.975, "b": 7.435, "c": 11.295, "alpha": 106.49, "beta": 106.85, "gamma": 92.25}, "sites": [["Nd", "2i", 0.1032, 0.3577, 0.2319], ["Nd", "2i", 0.1428, 0.1256, 0.731], ["Mo", "2i", 0.2343, 0.8191, 0.1341], ["Mo", "2i", 0.2745, 0.5895, 0.6314], ["O", "2i", 0.109, 0.021, 0.1794], ["O", "2i", 0.1246, 0.6628, 0.1994], ["O", "2i", 0.1635, 0.7932, 0.6972], ["O", "2i", 0.1761, 0.7326, 0.9652], ["O", "2i", 0.1815, 0.509, 0.4612], ["O", "2i", 0.19, 0.4295, 0.7025], ["O", "2i", 0.4629, 0.3683, 0.3218], ["O", "2i", 0.4957, 0.8685, 0.2066], ["Br", "2i", 0.2449, 0.0338, 0.4827], ["Br", "2i", 0.3056, 0.288, 0.0196]], "relaxed_in": "r²SCAN", "starting_structure": "a calculated one from the Materials Project"}, "ground_state": {"method": "r²SCAN", "program": "our DFT code", "energy_above_hull_meV_per_atom": 0, "magnetic_order_without_4f_moments": "none"}, "notes_on_the_results": {"notes": ["The band edges are HSE06's, by our DFT code, 3.1 eV apart. Aligned by the mean electrostatic potential, HSE06's valence-band top lies 0.41 eV below r²SCAN's, and its conduction-band bottom 0.33 eV above r²SCAN's, whose gap is 2.32 eV with the supercell's settings. The 4f electrons of Nd are held in the core, so any band edge, level or trapping that they would bring is left out. Unless it is said below, a deep level stays put while those edges move, so its depth changes by that edge's shift.", "The defect's levels aren't settled, since at a charge of +1 a run didn't finish or didn't settle.", "The study goes on without counting those runs of the defect, so none of the numbers below is settled. As the Fermi level rises through the gap, the defect's charge goes from +1 to −1. (+1/−1) lies 1.20 eV above the valence-band top and 1.87 eV below the conduction-band bottom. It takes more than one electron at once (negative U), and there the charge 0 lies 0.12 eV higher. A missing state could only deepen the acceptor level.", "At a charge of −1, it has 2 Nd at 2.13 Å, 6 O at 3.15 to 3.50 Å and 1 Br at 3.15 Å, where Br had 2 Nd at 2.99 Å, 6 O at 3.25 to 3.55 Å and 2 Br at 3.54 to 3.58 Å (of which 1 Br is now 4.23 Å away), and lies 0.9 Å off the site. At a charge of +1, it has 1 Br at 1.95 Å, 2 Nd at 2.39 Å and 3 O at 3.07 to 3.27 Å, where Br had 2 Nd at 2.99 Å, 6 O at 3.25 to 3.55 Å and 2 Br at 3.54 to 3.58 Å (of which 3 O are now 3.93 to 4.03 Å away and 1 Br is now 5.48 Å away), and lies 2.1 Å off the site, and two Br have formed a bond of 2.87 Å.", "Formation energy, not settled: 2.04 eV with the Fermi level in mid-gap (1.18 eV at the valence-band top and 0.51 eV at the conduction-band bottom), under the conditions of growth that favour the defect most, with chemical potentials, counted from the elements at 0 K, of −2.52 eV for O and −1.08 eV for Br, in equilibrium with Br₂ gas at 1000 K and 1 bar, solid Nd₂Mo₃O₁₂ from the Materials Project and solid NdOBr from the Materials Project. Under the conditions that favour it least, it costs 0.03 eV more. The competing phases have Nd only as trivalent, so a real phase with another valence could raise the defect's least cost.", "At a charge of 0 the defect can capture an electron from the conduction-band bottom, which frees 1.99 eV. Its luminescence isn't settled, since its levels aren't, so these numbers are only for information. The atoms then move, by 7.4 amu^½ Å in mass-weighted distance, and give 1.68 eV to phonons, so the emission peaks at 0.30 eV. Of that relaxation, 0.34 eV is the correction for the cell's size, mostly for the ions' polarisation beyond it. The motion and its forces are only those within the cell. By the forces that set off that motion, the phonons' mean energy is 27 meV, and so the Huang–Rhys factor is 63. That makes the band 0.50 eV wide at half its height in the cold, and 0.72 eV at 300 K. The two states' parabolas cross 0.01 eV up, which is the classical barrier to capture without light. Any error in HSE06's gap passes into these energies. This capture is at the level (0/−1), 1.08 eV above the valence-band top and 1.99 eV below the conduction-band bottom. That isn't among the levels above, since the state at a charge of 0 misses being stable by 0.12 eV where it comes nearest. In that state, with one unpaired electron and 92% of the atoms' spin on one O and one Br, it has 2 Nd at 2.30 Å, 1 Br at 2.57 Å and 4 O at 3.10 to 3.59 Å, where Br had 2 Nd at 2.99 Å, 6 O at 3.25 to 3.55 Å and 2 Br at 3.54 to 3.58 Å (of which 2 O are now 3.50 to 3.54 Å away and 1 Br is now 4.52 Å away), and lies 1.2 Å off the site.", "At a charge of +1 at least one starting structure didn't settle, or rearranged the whole cell, and is left out.", "At a charge of +1 it has moved so far that it is really an interstitial beside a vacancy. Only the nearest neighbours are listed, so longer bonds may be left out.", "Another form of this crystal is 2 meV per atom lower, so this one may be unstable to a distortion that this supercell can't hold."], "on_the_method": {"known_error": "This sort of defect wasn't checked systematically, but donors' levels deeper than 0.1 eV were 0.4 eV from measured ones on average, and anion vacancies' 0.6 eV; formation energies were 0.5 eV off for Schottky and Frenkel pairs, nearly all in halides, and a like calculation of neutral oxygen vacancies was 0.8 eV off."}}, "run_times": {"this_property": ["Our DFT code, r²SCAN single point (28 atoms, 24 k-points): 8 s on 16 vCPUs (AMD EPYC).", "Our DFT code, HSE06 single point with band energies (28 atoms, 24 k-points, bands at 3 k-points): 5.3 min on 32 vCPUs (Intel Xeon).", "Our DFT code, r²SCAN single point with band energies (28 atoms, 48 k-points, bands at 4 k-points): 14 s on 16 vCPUs (AMD EPYC).", "Our DFT code, r²SCAN DFPT Γ-point phonons, permittivity and Born charges with their ground state (28 atoms, 36 k-points, 144-point k-mesh for the field's response in a reduced basis): 98 min on 16 vCPUs (AMD EPYC).", "pydefect, finite-size charge corrections, 11 runs: 2 to 3 s each on 4 vCPUs, summing to 23 s.", "Its runs, timed or not, include those on the perfect crystal, and any on an element, but not those behind its hull of competing phases."]}}